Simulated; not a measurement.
{"formula": "LaZnAl", "space_group": "Imma", "property": "optical response and colour of a metal", "method": {"name": "r²SCAN", "program": "dft", "known_error": "In our tests on 21 metals, its reflectance near 633 nm missed the measured one by 4 percentage points in the median, but by 19 to 28 in copper, TiN and AuAl₂, and in an earlier test by 38 in VN."}, "notes": ["The spectrum is that of independent particles, without local fields or spin–orbit coupling. The free electrons' damping isn't calculated, but taken as 0.1 eV. The transitions between bands are smeared by 0.1 eV, and their lifetimes, which would smooth peaks and dips, are left out.", "A reflectance is a flat surface's at normal incidence, and the colour is that of its mirror reflection in daylight. They and ε are means over polarisations. The film is free-standing and has that mean ε, and the sunlight is AM1.5G. The sphere is far smaller than the wavelength, and a value for a range is a mean over photon energy. The dip is the lowest clear local minimum from 390 to 750 nm, and its place is only rough.", "r²SCAN misplaces the f levels of La, so the transitions from or to them are unreliable.", "The lowest plasmon is taken as the first energy at which ε₁ rises through zero with an ε₂ under 2, or under 5 if that zero is sharp. The strongest peak of energy loss can lie far higher. Over 8 eV ε₁ often grazes zero, so the plasmon can be many eV wide, and another zero could have counted. Its energy hasn't been tested against measurement."], "caution": "The crystal's structure or ground state is in some doubt; see the notes after the results.", "structure": {"cell": {"a": 5.631, "b": 5.726, "c": 8.024}, "sites": [["La", "4e", 0, 0.25, 0.6314], ["Zn", "4c", 0.25, 0.25, 0.25], ["Al", "4a", 0, 0, 0]], "relaxed_in": "r²SCAN", "starting_structure": "a calculated one from the Alexandria database"}, "values": {"unscreened_plasma_energy_of_free_electrons_eV": 4.63, "least_unscreened_plasma_energy_over_polarisations_eV": 4.33, "polarisation_of_plasmon_and_onset": "along b", "lowest_plasmon_eV": 12.78, "interband_onset_eV": null, "reflectance_percent": {"450 nm": 65, "550 nm": 66, "633 nm": 62, "650 nm": 62}, "permittivity_at_633_nm": {"ε1": -5.3, "ε2": 27}, "dip_in_reflectance": {"wavelength_nm": 660, "reflectance_percent": 62}, "interband_ε2": {"0.5 eV": 58, "0.75 eV": 50, "1 eV": 52, "1.25 eV": 46, "1.5 eV": 29, "2 eV": 27, "3 eV": 11, "5 eV": 8.9}, "plasmonic_quality_−ε1/ε2_at_633_nm": 0.2, "colour_CIELAB": {"L*": 84, "a*": -2, "b*": 0, "C*": 2}, "sunlight_absorbed_by_an_opaque_piece_percent": 34, "daylight_through_a_10_nm_film_percent": 17, "width_of_hyperbolic_range_eV": 0.0, "absorption_of_a_small_sphere_in_water_um2_per_um3": {"400 to 700 nm": 13, "700 to 1350 nm": 3.9}, "mean_interband_ε2_from_800_to_2500_nm": 47}, "ground_state": {"method": "r²SCAN", "program": "dft", "energy_above_hull_meV_per_atom": 27, "magnetic_order": "none"}, "notes_on_the_results": {"notes": ["The free electrons' plasma energy is 4.63 eV (4.3 along a, 4.9 along b and 4.7 along c). The plasmon is given for light polarised along b, where the crystal conducts best. With the transitions between bands, the lowest plasmon lies at 12.78 eV, where that polarisation's ε₁ rises through zero and ε₂, with the free electrons' part, is 0.34.", "Up to 8 eV, the mean ε₂ of the transitions between bands has a local peak of 9.8 at 4.8 eV. For light polarised along b, the ε₂ of the transitions between bands is already over 1 at 0.3 eV, the lowest energy that is looked at, so no onset is given. A clear window, in which it stays under 1 just above the plasmon, is looked for only where the plasmon lies under 5 eV.", "At 633 nm, depending on the polarisation, it reflects 63% along a, 60% along b and 63% along c, a contrast of 4 points by the unrounded values.", "Between 0.5 and 5 eV, a small sphere of it in water absorbs with its most prominent peak at 4.04 eV, where its cross-section for each volume is 65 μm² per μm³ and ε is −2.3 + 5.8i for the polarisation that absorbs most. The sphere's plasmon needs ε₁ near −3.5 and a small ε₂.", "From 0.63 eV to 1.00 eV, ε₁ is negative for one polarisation and positive for another, and that is the widest of several such stretches. But to count as hyperbolic it has to be larger in size than ε₂ in both, and no such range is 0.05 eV wide. Within that stretch it comes nearest at 0.76 eV, where ε is 13 + 56i along a, −24 + 55i along b and −3.1 + 54i along c.", "The remaining notes are on the crystal's structure and ground state.", "Another structure of this formula, one from the Materials Project in space group C2/m, lies 24 meV per atom below the crystal."]}, "run_times": {"this_property": ["r²SCAN single point with independent-particle optics (6 atoms, 8×8×8 k-mesh, 90 bands, k·p interpolation between the k-points): 1.8 min on 4 vCPUs (Intel Xeon)."]}}